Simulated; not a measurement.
{"formula": "La2Co9Al", "space_group": "Cmmm", "property": "Bader charges", "method": {"name": "r²SCAN, with Bader's analysis of the density", "program": "our DFT code", "known_error": "In our tests on over 100 crystals, our DFT code's and VASP's mean charges of an element differed by 0.01 e in the median, and by about 0.3 e at most, in perchlorates, where our DFT code's match a calculation with all the electrons."}, "notes": ["Sites are numbered by element in the order of the structure's list, and are given only where an element's atoms differ by 0.05 e or more.", "A Bader charge is not an oxidation state: in a salt it's usually smaller, and in an alloy it also counts how the atoms share the space.", "Our own script averages the atoms' charges, and gives any maximum of the density on a bond between two like atoms of a non-metal or metalloid to those atoms.", "Electrons between the atoms, as in an electride, count as an atom's unless the density has a maximum there.", "The remaining notes are on the crystal's structure and ground state.", "r²SCAN puts the magnetic metals Cr, Fe and Co too low in energy beside many of their compounds, so one that has been made can seem unstable, most of all where that element is among its competing phases.", "r²SCAN can give a metal moments that are too large, or that the real one lacks, and can choose the wrong order."], "structure": {"cell": {"a": 4.984, "b": 9.17, "c": 7.923}, "sites": [["La", "4k", 0, 0, 0.2354], ["Co", "2b", 0.5, 0, 0], ["Co", "4e", 0.25, 0.25, 0], ["Co", "4f", 0.25, 0.25, 0.5], ["Co", "8n", 0, 0.3058, 0.2482], ["Al", "2c", 0.5, 0, 0.5]], "relaxed_in": "r²SCAN", "starting_structure": "a guess, made by putting other elements into another crystal's structure, and relaxing or resizing it with learned potentials"}, "values": {"mean_charges_e": {"La": 1.38, "Co": -0.39, "Al": 0.79}, "charges_of_unlike_sites_e": {"Co1": -0.29, "Co2": -0.3, "Co3": -0.56, "Co4": -0.39}, "mean_basin_volumes_Å3": {"La": 20.0, "Co": 14.3, "Al": 12.8}}, "ground_state": {"method": "r²SCAN", "program": "our DFT code", "energy_above_hull_meV_per_atom": 84, "magnetic_order": "ferromagnetic"}, "run_times": {"this_property": ["Our DFT code, r²SCAN single point with Bader charges (12 atoms, 480 k-points, spin-polarised): 94 s on 16 vCPUs (Intel Xeon)."]}}